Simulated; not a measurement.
{"formula": "RbBa2Ni2F11", "space_group": "I4/mmm", "property": "altermagnetism and spin splitting", "method": {"name": "r²SCAN+U (U = 2.4 eV on Ni)", "program": "dft", "known_error": "Its classing of a given order agreed with a second analysis for all 137 antiferromagnets in our tests, so it is as sure as the calculated order and structure."}, "notes": ["The remaining notes are on the crystal's structure and ground state.", "In our tests on five chlorides and bromides, the gap in r²SCAN with a U was up to 1.5 eV too narrow. We have tested no fluoride, whose gap may be several eV too narrow.", "r²SCAN+U can choose the wrong magnetic order, or give one to a crystal that really has none."], "values": {"is_altermagnet": false, "largest_spin_moment_within_a_sphere_μB": 0.9}, "structure": {"cell": {"a": 5.723, "c": 15.713}, "sites": [["Rb", "2a", 0, 0, 0], ["Ba", "4d", 0, 0.5, 0.25], ["Ni", "4e", 0, 0, 0.378], ["F", "2b", 0, 0, 0.5], ["F", "4e", 0, 0, 0.249], ["F", "16m", 0.2244, 0.2244, 0.3709]], "relaxed_in": "r²SCAN+U (U = 2.4 eV on Ni)", "starting_structure": "a calculated one, made by putting other elements into a structure from the Materials Project or the Crystallography Open Database and relaxing it with the learned potential PET-OMat"}, "ground_state": {"method": "r²SCAN+U", "program": "dft", "energy_above_hull_meV_per_atom": 13, "magnetic_order": "antiferromagnetic"}, "notes_on_the_results": {"notes": ["In the calculated order, spins are opposed in all of the Ni–Ni pairs at 3.84 Å. The real crystal's pattern can be another.", "It isn't an altermagnet, since a translation takes one spin's atoms to the other's, which makes the two spins' bands the same at every k-point. None of the orders that were searched is one."]}}